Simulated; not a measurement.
{"material": "amorphous SiO₂/largely crystalline HfO₂ with an oxide layer of 75% Ta and 25% P", "family": "dipole layers between amorphous silica and largely crystalline hafnia", "design": {"dopant": "Ta", "codopant": "P", "share": 25}, "added_cations_1e14_per_cm2": {"P": 1.81, "Ta": 5.44}, "method": "Learned potentials made this structure. NEP89 quenched the two films, and PET-MAD relaxed them, and then, with every mass set to 25 u, melted the middle of the stack at 5000 K, held it at 3200 K for 4.5 ps, cooled it to 1400 K in 9 ps and then to 100 K, and relaxed it. r²SCAN at 500 eV (PAW, Γ point, dipole correction) then relaxed it for up to 12 steps, towards 0.12 eV/Å. Atoms tagged 0 stayed where the potentials put them, and those tagged 2 moved as one body. The undoped stacks' and crystalline oxides' values were calculated beforehand in the DFT code, with the same PAW files. A threshold shift is the vacuum step of a blank, which is the same stack with a layer of HfO₂, less this stack's. In trials with P alone, no chain of bonds joined the silica to the hafnia in 3 of 16 cells. The shift of such a cell is that of two separate faces with the oxide between them, and not of a bonded gate stack.", "check_against_measurements": "This method missed its check: for six elements, differences between mean shifts were 0.32 V off, where 0.25 was allowed and predicting no change gives 0.44. That supports a large change's direction, and not its size. The other quantities are unchecked.", "limits": "There is no silicon channel, gate metal or fixed charge, and the layer was put at the interface by hand. The potentials have no explicit long-range electrostatics. PET-MAD's energies favour large dipoles more than r²SCAN's do, so it probably exaggerates differences between layers. The slab's free faces can set its gap. The melt's height is fixed by an assumed volume for each oxide, which the added thickness mostly repeats.", "note": "This is one small glass. Its step scatters from glass to glass by 0.6 to 1.2 V, depending on the layer, so only the mean of many is a prediction. A state's shares are as the DFT code divides it among the atoms, and another division would give other shares.", "zero_of_the_shifts": "The blank only adds HfO₂ to HfO₂, which should shift nothing, yet its vacuum step lies 0.26 ± 0.05 V from that of the stack with no layer, for an unknown cause. So the zero of these shifts is unsure by about that much, and those from the blank were mostly more negative than the measured ones. This layer's mean shift is negative from the blank and positive from the stack with no layer, so the calculation doesn't show which way it moves a threshold.", "threshold_shift_of_all_cells_V": {"mean": -0.209, "standard_error": 0.077, "cells": 125, "mean_from_the_stack_with_no_layer": 0.042}, "r2SCAN": {"vacuum_step_hafnia_less_silica_eV": -1.39, "slab_gap_eV": 3.817, "highest_filled_state_shares": {"Si": 0.0, "O": 0.95, "Hf": 0.03, "Ta": 0.01, "P": 0.0}, "lowest_empty_state_shares": {"Si": 0.01, "O": 0.34, "Hf": 0.08, "Ta": 0.56, "P": 0.0}, "threshold_shift_V": -1.012, "largest_force_left_eV_per_angstrom": 0.119, "dopants": {"P": {"effective_coordination_number": 3.98, "oxygen_bond_angstrom": 1.535, "share_of_its_oxygens_on_Si": 0.0, "share_of_its_oxygens_on_Hf": 0.75}, "Ta": {"effective_coordination_number": 4.76, "oxygen_bond_angstrom": 1.928, "share_of_its_oxygens_on_Si": 0.21, "share_of_its_oxygens_on_Hf": 0.62}}, "Si_O_Si_bridges": 45, "oxygens_on_one_Si": 6, "O_O_bonds": 0}, "structure_from_the_learned_potentials": {"cell_angstrom": [10.5, 10.5, 30.0], "elements": "Si O O O O O Si Si Si O O Si O O O O Si O Si O O Si Si O O O Si O O Si O O Si Si O Si O Si O O Si Si Si O O O O O Si O O O O O O O O O Si O O O Si O Si O Si O O O Si O Hf Hf Hf O O O O O O O O O O O O Hf Hf Hf O O Hf Hf Hf O Hf Hf O Hf Hf O O O O O Hf O O O Hf Hf O Hf O O O Hf O Hf O O O O O O O O Hf O O O O O O Hf Hf Hf O Hf O O O O O O O O Ta O O O Ta Ta O O O O Ta Ta O O O O O Ta O O O O P P", "tags": "1110001011101001010110000001010001111000110010010101001010110110100101012222112221122111111211222121212111221111211122122111122222122121222111221111111111111111111111111111", "positions_angstrom": [[10.228, 5.928, 10.95], [9.029, 5.511, 9.954], [4.316, 10.212, 10.06], [1.648, 9.165, 5.684], [3.771, 7.743, 5.306], [7.476, 1.032, 5.947], [1.495, 2.266, 13.524], [8.667, 5.42, 8.36], [6.681, 4.924, 11.997], [1.485, 1.184, 12.314], [0.504, 4.557, 11.44], [5.131, 8.196, 6.093], [5.483, 3.119, 16.996], [7.151, 5.95, 8.24], [3.136, 3.356, 7.25], [6.668, 6.503, 11.483], [9.757, 3.975, 6.338], [8.027, 4.631, 12.892], [4.71, 3.02, 7.222], [4.376, 2.689, 11.286], [2.152, 4.267, 9.38], [0.182, 9.459, 6.3], [2.316, 7.725, 6.003], [6.136, 0.165, 7.97], [9.752, 8.157, 5.963], [8.655, 4.036, 7.527], [6.038, 0.501, 6.41], [1.88, 9.672, 10.553], [9.465, 2.635, 5.533], [1.868, 5.108, 10.696], [4.958, 1.707, 6.284], [1.26, 6.576, 5.583], [10.224, 6.617, 6.148], [3.362, 9.106, 10.758], [1.473, 1.566, 15.002], [5.662, 2.627, 10.275], [7.752, 6.848, 19.116], [5.891, 5.716, 7.252], [1.317, 1.88, 8.551], [0.708, 3.971, 7.055], [5.86, 10.333, 9.536], [3.942, 3.844, 12.346], [0.189, 0.71, 8.71], [9.818, 6.382, 7.719], [0.122, 9.484, 12.486], [0.458, 9.828, 7.876], [9.933, 0.17, 5.584], [6.394, 1.168, 10.339], [9.016, 1.282, 6.301], [2.857, 3.177, 13.369], [6.062, 6.858, 6.078], [10.325, 0.535, 10.277], [9.345, 1.273, 7.921], [4.539, 5.926, 8.143], [3.627, 7.692, 9.984], [2.402, 7.455, 7.613], [9.906, 6.853, 12.211], [9.585, 5.311, 5.41], [0.82, 10.496, 11.444], [3.168, 5.092, 11.622], [4.741, 8.423, 7.664], [6.064, 8.86, 12.565], [9.485, 8.36, 12.618], [5.104, 2.772, 8.766], [6.856, 8.134, 11.352], [5.697, 9.625, 5.587], [1.774, 3.389, 8.12], [1.125, 6.517, 10.271], [5.662, 4.224, 6.652], [6.627, 3.879, 10.719], [3.788, 7.325, 8.42], [6.47, 8.87, 9.95], [4.425, 4.523, 24.254], [7.925, 9.776, 24.272], [6.174, 1.859, 23.157], [7.925, 0.744, 22.88], [2.771, 7.327, 20.94], [8.363, 8.665, 11.528], [6.176, 8.482, 24.641], [4.426, 3.27, 22.669], [7.928, 8.525, 22.687], [3.558, 10.344, 17.432], [3.599, 7.212, 17.886], [6.172, 5.671, 24.686], [6.171, 0.425, 24.693], [9.28, 9.089, 16.988], [3.593, 8.413, 15.591], [4.52, 3.379, 20.541], [4.616, 8.674, 20.596], [4.836, 6.762, 16.28], [1.152, 0.099, 17.445], [4.425, 0.743, 22.872], [2.579, 5.99, 19.324], [0.824, 3.554, 20.496], [4.424, 9.778, 24.269], [0.924, 0.744, 22.873], [0.924, 4.525, 24.259], [7.789, 8.294, 20.573], [4.427, 8.523, 22.685], [2.233, 8.745, 17.146], [7.923, 4.523, 24.257], [2.512, 2.059, 20.93], [2.675, 0.428, 24.69], [6.233, 2.017, 21.124], [0.396, 10.367, 19.859], [9.703, 7.752, 20.999], [2.676, 7.113, 23.166], [9.671, 3.231, 24.632], [9.441, 4.651, 20.69], [2.842, 4.584, 20.793], [6.391, 0.641, 19.63], [1.022, 8.656, 20.563], [9.678, 8.484, 24.642], [7.504, 2.703, 17.171], [6.302, 4.37, 20.485], [5.21, 10.298, 14.873], [7.925, 5.999, 22.874], [9.674, 1.862, 23.161], [6.044, 7.278, 21.037], [9.676, 7.114, 23.167], [2.676, 5.672, 24.687], [9.827, 5.954, 14.705], [6.663, 0.757, 17.322], [9.64, 2.223, 21.062], [2.889, 9.795, 20.285], [2.676, 3.232, 24.625], [0.92, 3.271, 22.675], [9.676, 0.427, 24.694], [2.675, 1.86, 23.155], [7.924, 3.272, 22.672], [3.995, 4.393, 18.579], [9.674, 5.672, 24.687], [0.926, 5.996, 22.873], [8.146, 9.919, 19.446], [0.925, 8.522, 22.685], [9.681, 0.069, 18.261], [0.925, 9.778, 24.268], [6.175, 7.114, 23.165], [6.174, 3.23, 24.626], [2.561, 0.936, 19.187], [6.192, 9.83, 21.143], [8.817, 6.361, 16.961], [4.426, 5.996, 22.868], [2.675, 8.484, 24.639], [3.466, 8.891, 12.389], [6.387, 5.833, 17.212], [4.503, 1.685, 19.299], [8.977, 8.412, 14.162], [4.686, 8.747, 13.85], [6.131, 8.349, 16.585], [5.337, 4.517, 12.877], [0.971, 5.025, 19.096], [5.345, 9.987, 16.801], [9.635, 7.675, 15.784], [5.201, 7.019, 14.293], [0.942, 7.916, 15.839], [0.212, 3.783, 16.003], [9.485, 1.692, 17.039], [8.03, 3.493, 20.616], [0.901, 2.292, 16.701], [3.931, 4.897, 16.138], [0.074, 3.08, 13.489], [7.834, 2.13, 19.136], [2.951, 2.736, 16.987], [8.068, 3.487, 15.439], [9.325, 4.254, 14.294], [1.312, 7.831, 18.755], [8.033, 4.422, 18.307], [5.387, 9.454, 18.851], [1.05, 2.364, 18.748], [7.726, 5.908, 17.943], [4.095, 3.759, 17.143]]}, "structure_after_r2SCAN": {"cell_angstrom": [10.5, 10.5, 30.0], "elements": "Si O O O O O Si Si Si O O Si O O O O Si O Si O O Si Si O O O Si O O Si O O Si Si O Si O Si O O Si Si Si O O O O O Si O O O O O O O O O Si O O O Si O Si O Si O O O Si O Hf Hf Hf O O O O O O O O O O O O Hf Hf Hf O O Hf Hf Hf O Hf Hf O Hf Hf O O O O O Hf O O O Hf Hf O Hf O O O Hf O Hf O O O O O O O O Hf O O O O O O Hf Hf Hf O Hf O O O O O O O O Ta O O O Ta Ta O O O O Ta Ta O O O O O Ta O O O O P P", "tags": "1110001011101001010110000001010001111000110010010101001010110110100101012222112221122111111211222121212111221111211122122111122222122121222111221111111111111111111111111111", "positions_angstrom": [[10.24, 5.919, 10.938], [9.043, 5.497, 9.945], [4.278, 10.185, 10.021], [1.648, 9.165, 5.684], [3.771, 7.743, 5.306], [7.476, 1.032, 5.947], [1.508, 2.175, 13.451], [8.667, 5.42, 8.36], [6.682, 4.869, 11.963], [1.555, 1.118, 12.226], [0.508, 4.558, 11.452], [5.131, 8.196, 6.093], [5.416, 2.929, 16.864], [7.151, 5.95, 8.24], [3.136, 3.356, 7.25], [6.672, 6.444, 11.442], [9.757, 3.975, 6.338], [8.037, 4.563, 12.821], [4.71, 3.02, 7.222], [4.365, 2.653, 11.262], [2.149, 4.245, 9.392], [0.182, 9.459, 6.3], [2.316, 7.725, 6.003], [6.136, 0.165, 7.97], [9.752, 8.157, 5.963], [8.655, 4.036, 7.527], [6.038, 0.501, 6.41], [1.827, 9.606, 10.485], [9.465, 2.635, 5.533], [1.876, 5.092, 10.703], [4.958, 1.707, 6.284], [1.26, 6.576, 5.583], [10.224, 6.617, 6.148], [3.321, 9.084, 10.722], [1.463, 1.416, 14.893], [5.656, 2.589, 10.264], [7.679, 6.658, 18.99], [5.891, 5.716, 7.252], [1.317, 1.88, 8.551], [0.708, 3.971, 7.055], [5.833, 10.3, 9.522], [3.943, 3.799, 12.329], [0.189, 0.71, 8.71], [9.818, 6.382, 7.719], [0.073, 9.486, 12.465], [0.458, 9.828, 7.876], [9.933, 0.17, 5.584], [6.367, 1.121, 10.347], [9.016, 1.282, 6.301], [2.848, 3.122, 13.339], [6.062, 6.858, 6.078], [10.302, 0.53, 10.266], [9.345, 1.273, 7.921], [4.539, 5.926, 8.143], [3.629, 7.663, 9.985], [2.402, 7.455, 7.613], [9.918, 6.855, 12.185], [9.585, 5.311, 5.41], [0.805, 10.454, 11.402], [3.178, 5.066, 11.625], [4.741, 8.423, 7.664], [6.016, 8.778, 12.516], [9.449, 8.346, 12.575], [5.104, 2.772, 8.766], [6.829, 8.078, 11.31], [5.697, 9.625, 5.587], [1.774, 3.389, 8.12], [1.141, 6.498, 10.262], [5.662, 4.224, 6.652], [6.629, 3.832, 10.686], [3.788, 7.325, 8.42], [6.436, 8.829, 9.916], [4.346, 4.33, 24.117], [7.846, 9.583, 24.135], [6.095, 1.666, 23.02], [7.846, 0.551, 22.743], [2.682, 7.124, 20.808], [8.33, 8.634, 11.479], [6.097, 8.288, 24.504], [4.346, 3.077, 22.532], [7.849, 8.332, 22.55], [3.485, 10.148, 17.344], [3.516, 7.019, 17.749], [6.093, 5.478, 24.55], [6.092, 0.232, 24.556], [9.219, 8.91, 16.933], [3.486, 8.241, 15.477], [4.443, 3.191, 20.408], [4.538, 8.467, 20.471], [4.732, 6.576, 16.13], [1.069, -0.068, 17.291], [4.346, 0.55, 22.735], [2.492, 5.785, 19.181], [0.738, 3.36, 20.368], [4.345, 9.585, 24.132], [0.845, 0.551, 22.736], [0.845, 4.332, 24.122], [7.717, 8.101, 20.44], [4.348, 8.33, 22.548], [2.144, 8.564, 17.029], [7.844, 4.33, 24.12], [2.447, 1.868, 20.799], [2.595, 0.234, 24.553], [6.174, 1.837, 20.989], [0.357, 10.172, 19.721], [9.628, 7.566, 20.857], [2.597, 6.92, 23.029], [9.592, 3.038, 24.495], [9.365, 4.466, 20.558], [2.759, 4.396, 20.662], [6.332, 0.455, 19.522], [0.949, 8.452, 20.43], [9.598, 8.291, 24.506], [7.45, 2.523, 17.035], [6.222, 4.187, 20.36], [5.122, 10.171, 14.811], [7.846, 5.806, 22.737], [9.595, 1.669, 23.024], [5.97, 7.086, 20.901], [9.597, 6.922, 23.03], [2.597, 5.479, 24.55], [9.809, 5.816, 14.617], [6.618, 0.574, 17.208], [9.561, 2.028, 20.912], [2.823, 9.592, 20.156], [2.597, 3.039, 24.488], [0.841, 3.078, 22.538], [9.596, 0.234, 24.557], [2.596, 1.668, 23.018], [7.845, 3.079, 22.535], [3.932, 4.201, 18.452], [9.595, 5.479, 24.55], [0.847, 5.803, 22.736], [8.087, 9.746, 19.354], [0.846, 8.329, 22.548], [9.602, -0.078, 18.163], [0.845, 9.585, 24.131], [6.096, 6.921, 23.028], [6.094, 3.036, 24.489], [2.489, 0.734, 19.073], [6.094, 9.642, 21.024], [8.648, 6.192, 16.792], [4.347, 5.804, 22.731], [2.596, 8.291, 24.502], [3.391, 8.876, 12.344], [6.241, 5.661, 17.14], [4.44, 1.487, 19.184], [8.905, 8.342, 14.106], [4.613, 8.638, 13.781], [6.043, 8.168, 16.427], [5.35, 4.447, 12.854], [0.888, 4.821, 18.955], [5.282, 9.806, 16.732], [9.552, 7.527, 15.691], [5.101, 6.876, 14.164], [0.858, 7.747, 15.718], [0.166, 3.605, 15.887], [9.416, 1.513, 16.898], [7.952, 3.313, 20.481], [0.842, 2.103, 16.589], [3.847, 4.694, 16.005], [0.067, 2.948, 13.375], [7.779, 1.944, 19.002], [2.887, 2.541, 16.896], [8.031, 3.356, 15.332], [9.325, 4.112, 14.217], [1.234, 7.629, 18.627], [7.938, 4.244, 18.17], [5.346, 9.253, 18.73], [0.967, 2.166, 18.631], [7.607, 5.726, 17.816], [4.033, 3.565, 17.02]]}, "run_times": ["melt and quench of 2 cells with the learned potential PET-MAD, 64 runs (172 atoms): 3,131 to 8,071 s each on 4 vCPUs (AMD EPYC).", "r²SCAN relaxation, 128 runs (172 atoms): 114 to 1,486 s each on 16 vCPUs (AMD EPYC, Intel Xeon).", "HSE06 single point, 4 runs (172 atoms): 612 to 1,026 s each on 16 vCPUs (AMD EPYC, Intel Xeon)."]}